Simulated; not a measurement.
{"formula": "MgBi2", "space_group": "P4/nmm", "property": "electric field gradients and quadrupole couplings", "method": {"name": "r²SCAN+rVV10", "program": "dft", "known_error": "In our tests on 74 crystals, 83 quadrupole couplings of various elements lay typically 10% from the measured ones, and within 25% four times in five, though small ones can be far off."}, "notes": ["The gradients are for atoms at rest. Vzz is the tensor's principal value of largest size. A coupling is the size of eQVzz/h, for the isotope's tabulated quadrupole moment Q (Stone, IAEA, INDC(NDS)-0833, 2021, and for Bi arXiv:2503.19488). A site's number counts its element's sites in the structure's order. The gradients are calculated with harder PAW data than usual, which can change the gradients at elements other than Bi by about a tenth.", "Spin–orbit coupling is left out, which can move the gradients at and beside Bi. In our tests it moved some heavy elements' by next to nothing, and Bi's in Bi₂Se₃ by over half."], "caution": "Some of these results are doubtful; see the notes after them.", "structure": {"origin_choice": 2, "cell": {"a": 4.585, "c": 8.731}, "sites": [["Mg", "2c", 0.25, 0.25, 0.2355], ["Bi", "2a", 0.75, 0.25, 0], ["Bi", "2c", 0.25, 0.25, 0.5629]], "relaxed_in": "r²SCAN+rVV10", "starting_structure": "a calculated one from the Alexandria database"}, "values": {"sites": {"Mg": {"Vzz_1e21_V_per_m2": -1.91, "asymmetry": 0.0, "isotope": "25Mg", "quadrupole_coupling_size_MHz": 9.21, "highest_NQR_line_MHz": 2.76}, "Bi1": {"Vzz_1e21_V_per_m2": -65.5, "asymmetry": 0.0, "Vzz_axis": "along c", "isotope": "209Bi", "quadrupole_coupling_size_MHz": 669, "highest_NQR_line_MHz": 111}, "Bi2": {"Vzz_1e21_V_per_m2": -70.1, "asymmetry": 0.0, "Vzz_axis": "along c (towards a neighbouring Mg)", "isotope": "209Bi", "quadrupole_coupling_size_MHz": 715, "highest_NQR_line_MHz": 119}}}, "ground_state": {"method": "r²SCAN+rVV10", "program": "dft", "energy_above_hull_meV_per_atom": 144, "magnetic_order": "none"}, "notes_on_the_results": {"notes": ["By Löwdin's projections, Bi1's p orbital along the axis of Vzz holds 1.57 electrons, and the two across it 1.09 each on average; Bi2's p orbital along the axis of Vzz holds 1.44 electrons, and the two across it 1.05 each on average. These counts move charge from anions to cations, so they compare only between sites with like neighbours, and to about 0.03 electron. In our tests such counts followed large changes of a gradient, but not always those of about 10%.", "At Mg, a coarser mesh of k-points may change the gradient by up to a quarter, or by 0.04 × 10²¹ V/m² where it is small.", "The remaining notes are on the crystal's structure and ground state.", "Another structure of this formula, one from the Materials Project in space group C2/m, lies 33 meV per atom below the crystal.", "Spin–orbit coupling takes the ground state's density of states at the Fermi level from 0.28 to 0.40 per eV per atom."]}, "run_times": {"this_property": ["r²SCAN+rVV10 single point with electric field gradients (6 atoms, 2,250 k-points, 800 eV cutoff): 48 s on 16 vCPUs (Intel Xeon).", "r²SCAN+rVV10 single point with electric field gradients (6 atoms, 980 k-points, 800 eV cutoff): 90 s on 4 vCPUs (Intel Xeon).", "r²SCAN+rVV10 single point (6 atoms, 486 k-points): 22 s on 4 vCPUs (Intel Xeon).", "Together these used 20 vCPU-minutes."]}}